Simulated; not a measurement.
{"material": "amorphous SiO₂/largely crystalline HfO₂ with an oxide layer of 75% Ti and 25% Sn", "family": "dipole layers between amorphous silica and largely crystalline hafnia", "design": {"dopant": "Sn", "codopant": "Ti", "share": 75}, "added_cations_1e14_per_cm2": {"Sn": 1.81, "Ti": 5.44}, "method": "Learned potentials made this structure. NEP89 quenched the two films, and PET-MAD relaxed them, and then, with every mass set to 25 u, melted the middle of the stack at 5000 K, held it at 3200 K for 4.5 ps, cooled it to 1400 K in 9 ps and then to 100 K, and relaxed it. r²SCAN at 500 eV (PAW, Γ point, dipole correction) then relaxed it for up to 12 steps, towards 0.12 eV/Å. Atoms tagged 0 stayed where the potentials put them, and those tagged 2 moved as one body. The undoped stacks' and crystalline oxides' values were calculated beforehand in the DFT code, with the same PAW files. A threshold shift is the vacuum step of a blank, which is the same stack with a layer of HfO₂, less this stack's.", "check_against_measurements": "This method missed its check: for six elements, differences between mean shifts were 0.32 V off, where 0.25 was allowed and predicting no change gives 0.44. That supports a large change's direction, and not its size. The other quantities are unchecked. No measured shift was compared for Sn. Measured with Ti alone, in other stacks: about +0.25 V for 1 nm of its oxide (Maeng et al., Applied Physics Letters 96, 082905, 2010).", "limits": "There is no silicon channel, gate metal or fixed charge, and the layer was put at the interface by hand. The potentials have no explicit long-range electrostatics. PET-MAD's energies favour large dipoles more than r²SCAN's do, so it probably exaggerates differences between layers. The slab's free faces can set its gap. The melt's height is fixed by an assumed volume for each oxide, which the added thickness mostly repeats.", "note": "This is one small glass. Its step scatters from glass to glass by 0.6 to 1.2 V, depending on the layer, so only the mean of many is a prediction. A state's shares are as the DFT code divides it among the atoms, and another division would give other shares.", "zero_of_the_shifts": "The blank only adds HfO₂ to HfO₂, which should shift nothing, yet its vacuum step lies 0.26 ± 0.05 V from that of the stack with no layer, for an unknown cause. So the zero of these shifts is unsure by about that much, and those from the blank were mostly more negative than the measured ones. This layer's mean shift is negative from the blank and positive from the stack with no layer, so the calculation doesn't show which way it moves a threshold.", "threshold_shift_of_all_cells_V": {"mean": -0.15, "standard_error": 0.065, "cells": 123, "mean_from_the_stack_with_no_layer": 0.126}, "r2SCAN": {"vacuum_step_hafnia_less_silica_eV": -0.02, "slab_gap_eV": 2.193, "highest_filled_state_shares": {"O": 0.96, "Si": 0.0, "Hf": 0.04, "Sn": 0.0, "Ti": 0.0}, "lowest_empty_state_shares": {"O": 0.18, "Si": 0.0, "Hf": 0.03, "Sn": 0.01, "Ti": 0.78}, "threshold_shift_V": -1.598, "largest_force_left_eV_per_angstrom": 0.066, "dopants": {"Sn": {"effective_coordination_number": 5.1, "oxygen_bond_angstrom": 2.015, "share_of_its_oxygens_on_Si": 0.36, "share_of_its_oxygens_on_Hf": 0.73}, "Ti": {"effective_coordination_number": 4.04, "oxygen_bond_angstrom": 1.839, "share_of_its_oxygens_on_Si": 0.38, "share_of_its_oxygens_on_Hf": 0.57}}, "Si_O_Si_bridges": 41, "oxygens_on_one_Si": 14, "O_O_bonds": 0}, "structure_from_the_learned_potentials": {"cell_angstrom": [10.5, 10.5, 29.0], "elements": "O O O O Si O Si O O O O O Si O O Si Si Si O Si Si O O O Si O Si O O Si O O O Si O O O O O Si Si O O Si O O O O O Si Si O O O O O O Si Si O Si O O O Si Si O O Si O O Si O O Hf Hf O O O O O O O O O Hf Hf O Hf O Hf Hf Hf Hf O O Hf O Hf O O O O O O O O Hf Hf O Hf Hf Hf O O O Hf O O O O O O Hf O Hf O O O O O O Hf Hf O O O Hf O O O O Hf Hf O Sn O Ti Sn O O O Ti O O O Ti O O O Ti O Ti O O O Ti O", "tags": "101100001101111010111001000011101101111100010001011101000000111001010010112112121122211212111222212212111212222211222221211211111212212111122212111111111111111111111111", "positions_angstrom": [[3.072, 8.326, 10.041], [8.443, 6.073, 7.815], [8.142, 5.442, 17.563], [5.674, 10.22, 12.192], [9.724, 2.888, 8.296], [2.887, 0.908, 8.001], [4.263, 3.494, 6.968], [10.034, 6.24, 5.805], [0.69, 9.421, 10.129], [3.921, 1.882, 12.638], [4.219, 4.968, 6.302], [9.93, 6.538, 10.203], [3.496, 1.788, 9.244], [4.573, 6.25, 10.658], [0.408, 5.415, 12.465], [7.697, 0.242, 5.826], [2.526, 1.451, 11.969], [8.454, 5.959, 6.182], [6.995, 1.517, 10.686], [0.104, 5.465, 14.074], [4.558, 6.316, 12.301], [3.634, 6.554, 8.163], [2.22, 6.694, 5.999], [1.337, 2.013, 12.898], [1.938, 1.7, 6.914], [7.77, 4.581, 5.591], [6.352, 8.117, 6.085], [4.83, 7.526, 5.941], [7.801, 5.0, 10.218], [5.942, 0.306, 10.694], [8.829, 2.986, 11.672], [3.028, 2.708, 6.212], [8.916, 8.827, 9.03], [8.994, 5.555, 9.265], [8.655, 2.882, 7.109], [9.288, 1.809, 9.398], [5.399, 6.288, 17.652], [3.465, 7.467, 12.728], [2.418, 2.021, 10.442], [8.595, 1.626, 10.832], [7.491, 9.409, 8.469], [9.236, 10.458, 5.382], [0.541, 7.594, 7.9], [2.024, 8.984, 11.05], [6.641, 9.567, 5.353], [3.904, 3.24, 8.561], [10.012, 4.357, 8.931], [6.602, 9.651, 9.788], [6.643, 8.289, 7.668], [3.348, 6.728, 9.735], [7.734, 4.191, 11.648], [2.431, 10.282, 11.873], [7.672, 0.173, 7.46], [1.022, 7.872, 11.859], [0.144, 10.117, 7.667], [0.609, 8.67, 5.498], [5.844, 3.1, 6.797], [0.024, 8.908, 8.748], [0.727, 7.261, 6.299], [7.322, 1.73, 5.274], [0.714, 6.34, 11.19], [2.284, 4.461, 18.341], [1.995, 5.967, 10.286], [1.306, 0.767, 5.742], [0.179, 10.134, 6.037], [6.006, 10.257, 13.792], [0.671, 2.4, 7.715], [8.224, 5.142, 12.861], [3.73, 6.478, 6.566], [7.495, 7.1, 5.539], [4.648, 0.881, 9.921], [7.357, 3.101, 6.18], [9.235, 7.907, 18.453], [10.138, 2.024, 20.094], [7.39, 7.218, 23.298], [0.705, 3.623, 19.59], [4.923, 0.654, 17.412], [8.538, 1.968, 23.726], [4.353, 8.581, 17.492], [8.864, 3.719, 21.913], [0.305, 6.316, 17.294], [0.087, 9.139, 20.07], [3.288, 5.464, 23.724], [0.89, 3.715, 21.72], [0.851, 8.967, 23.679], [0.902, 0.445, 19.598], [1.313, 4.697, 16.571], [8.539, 8.966, 23.726], [6.475, 4.848, 16.803], [6.139, 3.72, 21.714], [6.148, 1.846, 16.337], [3.942, 3.552, 19.238], [0.439, 7.233, 19.372], [7.39, 3.718, 23.3], [3.294, 8.971, 23.723], [6.098, 8.969, 23.668], [4.73, 8.97, 22.193], [0.053, 3.314, 17.553], [9.982, 8.968, 22.204], [3.293, 1.968, 23.722], [9.938, 0.634, 18.016], [3.61, 3.718, 21.905], [9.104, 0.262, 11.483], [7.052, 6.431, 15.342], [2.35, 7.286, 18.994], [3.614, 7.218, 21.913], [7.264, 8.38, 16.999], [4.729, 1.97, 22.193], [7.393, 0.216, 23.3], [0.849, 1.969, 23.681], [9.981, 1.969, 22.205], [2.143, 3.716, 23.303], [5.46, 0.176, 19.433], [6.04, 6.771, 12.802], [8.862, 7.221, 21.908], [6.093, 5.469, 23.67], [2.143, 7.218, 23.304], [6.14, 7.216, 21.712], [0.892, 7.221, 21.719], [9.562, 9.051, 16.098], [3.613, 0.221, 21.906], [4.433, 5.342, 20.003], [4.844, 1.935, 20.064], [2.148, 0.217, 23.305], [2.218, 2.261, 19.62], [4.246, 7.204, 19.128], [10.036, 1.473, 15.299], [5.231, 3.4, 17.708], [7.541, 9.738, 14.036], [0.846, 5.472, 23.672], [10.301, 9.698, 13.58], [8.536, 5.471, 23.723], [4.727, 5.467, 22.195], [5.575, 7.83, 16.119], [6.097, 1.971, 23.667], [4.768, 8.924, 20.065], [10.358, 5.43, 20.043], [3.154, 10.064, 16.622], [7.321, 0.121, 19.114], [8.866, 0.218, 21.914], [0.892, 0.217, 21.724], [6.141, 0.217, 21.713], [8.932, 6.94, 16.638], [9.977, 5.471, 22.199], [9.498, 6.568, 14.564], [8.513, 9.68, 17.9], [7.715, 2.999, 16.938], [2.839, 7.261, 14.491], [5.016, 3.295, 13.412], [6.254, 3.704, 11.958], [2.425, 3.436, 15.468], [5.08, 9.362, 14.801], [1.323, 2.197, 14.726], [7.872, 0.613, 16.366], [10.459, 4.08, 14.9], [2.162, 10.266, 18.248], [9.774, 9.163, 12.002], [5.793, 3.636, 15.195], [1.5, 5.991, 14.791], [8.57, 7.915, 12.305], [7.719, 6.725, 13.482], [4.201, 6.554, 15.306], [9.322, 2.05, 16.914], [5.895, 1.304, 14.352], [4.015, 4.94, 12.964], [2.354, 8.645, 15.465], [9.119, 10.248, 14.899], [2.304, 0.872, 15.363]]}, "structure_after_r2SCAN": {"cell_angstrom": [10.5, 10.5, 29.0], "elements": "O O O O Si O Si O O O O O Si O O Si Si Si O Si Si O O O Si O Si O O Si O O O Si O O O O O Si Si O O Si O O O O O Si Si O O O O O O Si Si O Si O O O Si Si O O Si O O Si O O Hf Hf O O O O O O O O O Hf Hf O Hf O Hf Hf Hf Hf O O Hf O Hf O O O O O O O O Hf Hf O Hf Hf Hf O O O Hf O O O O O O Hf O Hf O O O O O O Hf Hf O O O Hf O O O O Hf Hf O Sn O Ti Sn O O O Ti O O O Ti O O O Ti O Ti O O O Ti O", "tags": "101100001101111010111001000011101101111100010001011101000000111001010010112112121122211212111222212212111212222211222221211211111212212111122212111111111111111111111111", "positions_angstrom": [[3.04, 8.406, 9.97], [8.443, 6.073, 7.815], [8.264, 5.791, 17.515], [5.745, 10.476, 12.154], [9.724, 2.888, 8.296], [2.887, 0.908, 8.001], [4.263, 3.494, 6.968], [10.034, 6.24, 5.805], [0.679, 9.451, 10.126], [3.888, 2.057, 12.615], [4.219, 4.968, 6.302], [9.931, 6.573, 10.182], [3.468, 1.807, 9.238], [4.6, 6.379, 10.624], [0.427, 5.488, 12.429], [7.697, 0.242, 5.826], [2.518, 1.55, 11.953], [8.454, 5.959, 6.182], [6.968, 1.66, 10.441], [0.194, 5.684, 14.031], [4.577, 6.493, 12.261], [3.634, 6.554, 8.163], [2.22, 6.694, 5.999], [1.324, 2.132, 12.861], [1.938, 1.7, 6.914], [7.77, 4.581, 5.591], [6.352, 8.117, 6.085], [4.83, 7.526, 5.941], [7.807, 5.009, 10.23], [5.959, 0.42, 10.614], [8.769, 2.984, 11.691], [3.028, 2.708, 6.212], [8.914, 8.818, 9.011], [8.994, 5.559, 9.27], [8.655, 2.882, 7.109], [9.352, 1.815, 9.403], [5.509, 6.61, 17.601], [3.536, 7.72, 12.625], [2.384, 2.071, 10.411], [8.545, 1.681, 10.771], [7.491, 9.409, 8.469], [9.236, 10.458, 5.382], [0.541, 7.594, 7.9], [2.049, 9.046, 11.053], [6.641, 9.567, 5.353], [3.904, 3.24, 8.561], [10.012, 4.357, 8.931], [6.602, 9.7, 9.777], [6.643, 8.289, 7.668], [3.352, 6.808, 9.715], [7.702, 4.222, 11.677], [2.435, 10.373, 11.846], [7.672, 0.173, 7.46], [1.04, 7.929, 11.847], [0.144, 10.117, 7.667], [0.609, 8.67, 5.498], [5.844, 3.1, 6.797], [0.024, 8.908, 8.748], [0.727, 7.261, 6.299], [7.322, 1.73, 5.274], [0.727, 6.412, 11.159], [2.451, 4.832, 18.246], [2.011, 6.035, 10.266], [1.306, 0.767, 5.742], [0.179, 10.134, 6.037], [6.121, 10.582, 13.731], [0.671, 2.4, 7.715], [8.235, 5.182, 12.868], [3.73, 6.478, 6.566], [7.495, 7.1, 5.539], [4.605, 0.892, 9.899], [7.357, 3.101, 6.18], [9.402, 8.287, 18.322], [10.24, 2.446, 19.993], [7.496, 7.639, 23.213], [0.823, 4.027, 19.51], [5.054, 0.97, 17.386], [8.644, 2.389, 23.641], [4.446, 8.886, 17.401], [8.97, 4.14, 21.828], [0.445, 6.626, 17.188], [0.177, 9.545, 19.993], [3.394, 5.885, 23.638], [0.996, 4.136, 21.635], [0.957, 9.388, 23.594], [0.994, 0.85, 19.535], [1.501, 5.044, 16.493], [8.645, 9.387, 23.641], [6.589, 5.158, 16.78], [6.245, 4.141, 21.628], [6.266, 2.167, 16.315], [4.067, 3.941, 19.204], [0.572, 7.64, 19.322], [7.496, 4.139, 23.214], [3.4, 9.392, 23.637], [6.204, 9.39, 23.582], [4.836, 9.391, 22.108], [0.242, 3.651, 17.454], [10.088, 9.389, 22.119], [3.399, 2.389, 23.637], [10.048, 0.994, 17.922], [3.716, 4.139, 21.82], [8.956, 0.27, 11.385], [7.109, 6.678, 15.288], [2.476, 7.649, 18.935], [3.72, 7.64, 21.828], [7.392, 8.689, 16.873], [4.835, 2.391, 22.107], [7.499, 0.638, 23.214], [0.955, 2.39, 23.596], [10.087, 2.39, 22.12], [2.249, 4.138, 23.218], [5.663, 0.582, 19.455], [6.075, 6.876, 12.75], [8.968, 7.642, 21.823], [6.199, 5.89, 23.585], [2.249, 7.639, 23.218], [6.246, 7.638, 21.626], [0.998, 7.642, 21.634], [9.683, 9.384, 15.956], [3.719, 0.642, 21.821], [4.549, 5.743, 19.944], [4.966, 2.334, 20.002], [2.254, 0.638, 23.219], [2.327, 2.655, 19.566], [4.375, 7.594, 19.077], [10.179, 1.79, 15.23], [5.374, 3.721, 17.694], [7.709, 10.259, 13.887], [0.952, 5.893, 23.586], [10.419, 9.925, 13.445], [8.642, 5.892, 23.637], [4.833, 5.888, 22.11], [5.669, 8.111, 16.06], [6.203, 2.392, 23.581], [4.875, 9.349, 19.969], [10.479, 5.836, 19.957], [3.283, 10.424, 16.625], [7.494, 0.475, 19.007], [8.972, 0.639, 21.828], [0.998, 0.638, 21.638], [6.247, 0.638, 21.628], [9.07, 7.248, 16.567], [10.083, 5.892, 22.113], [9.541, 6.728, 14.502], [8.625, 10.027, 17.744], [7.856, 3.34, 16.864], [2.899, 7.627, 14.416], [4.938, 3.488, 13.464], [6.222, 3.755, 11.999], [2.604, 3.823, 15.256], [5.283, 9.584, 14.695], [1.452, 2.53, 14.656], [7.991, 0.956, 16.267], [10.611, 4.318, 14.888], [2.26, 10.623, 18.21], [9.764, 9.272, 11.963], [5.868, 3.934, 15.171], [1.561, 6.333, 14.681], [8.581, 8.021, 12.338], [7.74, 6.788, 13.456], [4.232, 6.88, 15.239], [9.466, 2.418, 16.841], [5.856, 1.596, 14.346], [3.995, 5.143, 12.93], [2.498, 9.04, 15.382], [9.29, 10.613, 14.77], [2.446, 1.265, 15.389]]}, "run_times": ["melt and quench of 2 cells with the learned potential PET-MAD, 64 runs (168 atoms): 2,200 to 5,316 s each on 4 vCPUs (AMD EPYC, Intel Xeon).", "r²SCAN relaxation, 128 runs (168 atoms): 105 to 1,274 s each on 16 vCPUs (AMD EPYC, Intel Xeon).", "HSE06 single point, 4 runs (168 atoms): 670 to 1,073 s each on 16 vCPUs (AMD EPYC, Intel Xeon)."]}